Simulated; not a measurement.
{"material": "amorphous SiO₂/largely crystalline HfO₂ with an oxide layer of 75% In and 25% Sr", "family": "dipole layers between amorphous silica and largely crystalline hafnia", "design": {"dopant": "In", "codopant": "Sr", "share": 25}, "added_cations_1e14_per_cm2": {"In": 5.44, "Sr": 1.81}, "method": "Learned potentials made this structure. NEP89 quenched the two films, and PET-MAD relaxed them, and then, with every mass set to 25 u, melted the middle of the stack at 5000 K, held it at 3200 K for 4.5 ps, cooled it to 1400 K in 9 ps and then to 100 K, and relaxed it. r²SCAN at 500 eV (PAW, Γ point, dipole correction) then relaxed it for up to 12 steps, towards 0.12 eV/Å. Atoms tagged 0 stayed where the potentials put them, and those tagged 2 moved as one body. The undoped stacks' and crystalline oxides' values were calculated beforehand in the DFT code, with the same PAW files. A threshold shift is the vacuum step of a blank, which is the same stack with a layer of HfO₂, less this stack's.", "check_against_measurements": "This method missed its check: for six elements, differences between mean shifts were 0.32 V off, where 0.25 was allowed and predicting no change gives 0.44. That supports a large change's direction, and not its size. The other quantities are unchecked. No measured shift was compared for In. Measured with Sr alone, in other stacks: the most negative of five caps of unknown dose (Kirsch et al., Applied Physics Letters, 2008), whose shifts were 0.25 to 0.6 V in size (Sivasubramani et al., VLSI Symposium 2007).", "limits": "There is no silicon channel, gate metal or fixed charge, and the layer was put at the interface by hand. The potentials have no explicit long-range electrostatics. PET-MAD's energies favour large dipoles more than r²SCAN's do, so it probably exaggerates differences between layers. The slab's free faces can set its gap. The melt's height is fixed by an assumed volume for each oxide, which the added thickness mostly repeats.", "note": "This is one small glass. Its step scatters from glass to glass by 0.6 to 1.2 V, depending on the layer, so only the mean of many is a prediction. A state's shares are as the DFT code divides it among the atoms, and another division would give other shares.", "zero_of_the_shifts": "The blank only adds HfO₂ to HfO₂, which should shift nothing, yet its vacuum step lies 0.26 ± 0.05 V from that of the stack with no layer, for an unknown cause. So the zero of these shifts is unsure by about that much, and those from the blank were mostly more negative than the measured ones.", "threshold_shift_of_all_cells_V": {"mean": -0.549, "standard_error": 0.076, "cells": 127, "mean_from_the_stack_with_no_layer": -0.278}, "r2SCAN": {"vacuum_step_hafnia_less_silica_eV": 0.606, "slab_gap_eV": 2.283, "highest_filled_state_shares": {"Si": 0.0, "O": 0.95, "Hf": 0.04, "Sr": 0.0, "In": 0.0}, "lowest_empty_state_shares": {"Si": 0.32, "O": 0.56, "Hf": 0.02, "Sr": 0.0, "In": 0.1}, "threshold_shift_V": -2.15, "largest_force_left_eV_per_angstrom": 0.334, "dopants": {"In": {"effective_coordination_number": 4.6, "oxygen_bond_angstrom": 2.125, "share_of_its_oxygens_on_Si": 0.28, "share_of_its_oxygens_on_Hf": 0.72}, "Sr": {"effective_coordination_number": 6.56, "oxygen_bond_angstrom": 2.664, "share_of_its_oxygens_on_Si": 0.2, "share_of_its_oxygens_on_Hf": 0.8}}, "Si_O_Si_bridges": 43, "oxygens_on_one_Si": 9, "O_O_bonds": 0}, "structure_from_the_learned_potentials": {"cell_angstrom": [10.5, 10.5, 29.0], "elements": "Si O Si Si Si O O O O Si O O Si O O O O O Si O O Si O O Si Si O Si O Si O O O O Si O O Si O Si O O O Si Si O Si Si Si O Si O O O Si O O O O O O O O Si O O O O O Si O O Hf O Hf O O O O O O Hf O O O Hf Hf O Hf O O Hf Hf Hf O O Hf O Hf O O Hf Hf Hf O Hf O O O Hf O O Hf Hf Hf O O O O O O Hf O O Hf O O O O O O O O O O Hf O O Hf Hf O O O O O O Sr O In O O O In In In O O In In Sr O O O", "tags": "0000100111000100000111001101100111011011100001101100001110011011110010002212121222122121222221112111211221222211221221211221112222211111121111111111111111111111111", "positions_angstrom": [[8.664, 9.329, 6.286], [10.185, 8.838, 6.225], [7.684, 6.596, 6.139], [7.259, 2.282, 8.565], [8.426, 7.497, 11.632], [2.057, 10.131, 6.207], [5.978, 1.662, 7.771], [2.014, 6.458, 11.694], [3.855, 8.437, 12.194], [2.784, 2.399, 9.162], [9.453, 3.037, 5.292], [3.985, 9.291, 7.682], [4.941, 5.082, 6.312], [0.268, 0.315, 9.809], [10.035, 4.465, 7.541], [1.264, 8.725, 8.27], [8.048, 9.364, 7.806], [1.68, 3.224, 8.338], [7.469, 8.053, 8.605], [7.938, 2.033, 15.635], [3.498, 7.469, 9.685], [7.726, 9.959, 12.895], [6.226, 5.941, 5.796], [8.746, 0.332, 5.675], [5.272, 4.412, 9.287], [2.834, 7.706, 11.144], [8.416, 2.32, 7.449], [8.27, 2.192, 11.424], [4.132, 3.216, 9.452], [5.539, 1.998, 6.225], [4.389, 0.881, 5.955], [9.992, 3.36, 14.586], [7.901, 7.831, 10.13], [7.627, 1.629, 10.011], [3.386, 0.126, 6.996], [2.052, 2.012, 10.58], [0.57, 5.041, 9.963], [2.026, 5.938, 6.159], [8.823, 8.975, 12.184], [4.757, 9.84, 11.753], [6.746, 3.77, 9.001], [6.88, 1.986, 5.302], [7.811, 8.13, 5.538], [4.512, 8.522, 8.983], [0.859, 4.606, 8.455], [7.709, 3.525, 12.143], [0.63, 1.412, 11.09], [1.22, 8.806, 6.649], [0.572, 5.68, 11.437], [5.262, 5.307, 10.616], [9.922, 4.499, 5.912], [8.8, 5.603, 5.517], [1.813, 5.718, 7.76], [5.887, 7.891, 8.464], [0.79, 4.201, 14.105], [9.861, 2.381, 11.052], [4.147, 0.7, 12.281], [4.932, 5.23, 7.916], [3.539, 5.602, 5.694], [1.653, 8.858, 10.899], [8.113, 0.99, 12.527], [0.9, 5.006, 5.396], [4.72, 9.684, 10.125], [1.064, 9.497, 9.608], [6.261, 9.596, 12.256], [7.339, 6.778, 12.643], [4.967, 3.49, 6.001], [1.839, 7.519, 5.906], [9.833, 6.706, 11.526], [8.409, 1.913, 5.878], [7.998, 6.759, 7.753], [3.024, 1.074, 8.24], [6.293, 5.167, 22.182], [7.405, 3.417, 21.892], [5.07, 10.209, 19.439], [10.126, 10.414, 21.694], [9.317, 1.22, 18.157], [7.735, 1.668, 23.706], [5.772, 1.596, 19.966], [4.926, 1.664, 23.658], [10.125, 3.41, 21.69], [3.629, 10.414, 23.281], [6.144, 8.532, 20.11], [2.157, 10.413, 21.889], [7.406, 10.419, 21.892], [10.451, 7.006, 16.008], [1.041, 1.664, 22.171], [6.145, 5.125, 20.107], [1.043, 8.664, 22.174], [2.484, 8.665, 23.704], [2.484, 1.667, 23.697], [8.881, 3.414, 23.279], [1.043, 5.163, 22.172], [3.713, 8.018, 14.737], [8.474, 6.338, 18.837], [2.735, 9.77, 14.368], [6.294, 8.668, 22.18], [5.366, 3.462, 13.733], [2.278, 8.674, 18.187], [6.951, 5.275, 15.24], [4.877, 10.417, 21.698], [7.462, 5.272, 17.37], [4.864, 6.654, 19.576], [8.88, 10.416, 23.281], [7.737, 5.165, 23.708], [10.323, 0.107, 19.417], [10.178, 1.665, 23.65], [4.927, 5.166, 23.656], [2.155, 6.914, 21.89], [6.29, 1.667, 22.181], [7.731, 9.587, 14.44], [2.838, 7.689, 16.448], [3.629, 6.913, 23.282], [3.627, 3.414, 23.281], [10.179, 7.0, 19.607], [10.124, 6.913, 21.69], [4.927, 8.664, 23.654], [6.013, 3.882, 17.686], [2.484, 5.164, 23.702], [0.794, 5.305, 20.018], [3.868, 1.81, 15.724], [8.883, 6.915, 23.282], [7.737, 8.671, 23.707], [9.169, 8.891, 19.278], [5.076, 3.459, 19.431], [0.978, 1.68, 20.071], [4.876, 6.915, 21.697], [10.179, 5.162, 23.647], [4.876, 3.414, 21.698], [2.156, 3.416, 21.885], [10.179, 8.66, 23.65], [5.431, 8.625, 15.278], [3.676, 10.365, 17.913], [6.435, 10.027, 18.028], [4.447, 6.285, 13.986], [0.892, 10.273, 14.284], [3.661, 5.084, 19.24], [7.405, 6.918, 21.897], [2.471, 1.394, 17.136], [9.732, 2.416, 16.629], [3.73, 8.353, 19.46], [9.101, 4.235, 17.135], [0.814, 1.121, 15.656], [0.153, 8.554, 14.877], [0.793, 0.657, 12.474], [3.427, 2.535, 18.598], [4.328, 4.51, 15.879], [5.962, 6.789, 17.843], [7.749, 3.502, 14.27], [2.262, 3.523, 14.152], [1.148, 2.961, 17.403], [1.174, 10.328, 17.904], [5.632, 5.219, 12.607], [1.683, 3.598, 19.339], [3.718, 2.127, 13.67], [1.041, 8.65, 19.992], [0.673, 7.26, 17.813], [7.071, 7.471, 14.752], [7.444, 8.272, 18.41], [6.12, 0.482, 15.97], [8.465, 7.157, 16.297], [0.835, 5.595, 14.958], [0.477, 4.55, 12.533]]}, "structure_after_r2SCAN": {"cell_angstrom": [10.5, 10.5, 29.0], "elements": "Si O Si Si Si O O O O Si O O Si O O O O O Si O O Si O O Si Si O Si O Si O O O O Si O O Si O Si O O O Si Si O Si Si Si O Si O O O Si O O O O O O O O Si O O O O O Si O O Hf O Hf O O O O O O Hf O O O Hf Hf O Hf O O Hf Hf Hf O O Hf O Hf O O Hf Hf Hf O Hf O O O Hf O O Hf Hf Hf O O O O O O Hf O O Hf O O O O O O O O O O Hf O O Hf Hf O O O O O O Sr O In O O O In In In O O In In Sr O O O", "tags": "0000100111000100000111001101100111011011100001101100001110011011110010002212121222122121222221112111211221222211221221211221112222211111121111111111111111111111111", "positions_angstrom": [[8.664, 9.329, 6.286], [10.185, 8.838, 6.225], [7.684, 6.596, 6.139], [7.259, 2.282, 8.565], [8.572, 7.575, 11.57], [2.057, 10.131, 6.207], [5.978, 1.662, 7.771], [2.12, 6.377, 11.649], [4.023, 8.296, 12.129], [2.772, 2.383, 9.179], [9.453, 3.037, 5.292], [3.985, 9.291, 7.682], [4.941, 5.082, 6.312], [0.279, 0.234, 9.84], [10.035, 4.465, 7.541], [1.264, 8.725, 8.27], [8.048, 9.364, 7.806], [1.68, 3.224, 8.338], [7.469, 8.053, 8.605], [8.182, 1.918, 15.565], [3.53, 7.416, 9.624], [7.83, 9.984, 12.824], [6.226, 5.941, 5.796], [8.746, 0.332, 5.675], [5.266, 4.407, 9.294], [2.938, 7.626, 11.113], [8.416, 2.32, 7.449], [8.329, 2.213, 11.383], [4.122, 3.21, 9.443], [5.539, 1.998, 6.225], [4.389, 0.881, 5.955], [10.202, 3.086, 14.318], [7.975, 7.866, 10.092], [7.677, 1.631, 9.983], [3.386, 0.126, 6.996], [2.064, 1.942, 10.587], [0.554, 5.062, 9.929], [2.026, 5.938, 6.159], [8.964, 9.081, 12.062], [4.866, 9.729, 11.727], [6.738, 3.764, 8.979], [6.88, 1.986, 5.302], [7.811, 8.13, 5.538], [4.512, 8.522, 8.983], [0.859, 4.606, 8.455], [7.799, 3.587, 12.047], [0.663, 1.303, 11.138], [1.22, 8.806, 6.649], [0.633, 5.715, 11.389], [5.291, 5.261, 10.642], [9.922, 4.499, 5.912], [8.8, 5.603, 5.517], [1.813, 5.718, 7.76], [5.887, 7.891, 8.464], [0.952, 4.011, 13.876], [9.928, 2.318, 11.07], [4.179, 0.528, 12.263], [4.932, 5.23, 7.916], [3.539, 5.602, 5.694], [1.783, 8.806, 10.893], [8.084, 1.053, 12.51], [0.9, 5.006, 5.396], [4.768, 9.662, 10.102], [1.071, 9.416, 9.655], [6.398, 9.549, 12.16], [7.541, 6.8, 12.56], [4.967, 3.49, 6.001], [1.839, 7.519, 5.906], [10.018, 6.874, 11.402], [8.409, 1.913, 5.878], [7.998, 6.759, 7.753], [3.024, 1.074, 8.24], [6.706, 4.854, 21.817], [7.818, 3.104, 21.527], [5.369, 9.896, 19.129], [10.539, 10.102, 21.329], [9.653, 1.139, 17.966], [8.148, 1.355, 23.341], [6.135, 1.292, 19.59], [5.339, 1.352, 23.293], [10.538, 3.097, 21.325], [4.042, 10.101, 22.916], [6.507, 8.222, 19.742], [2.57, 10.101, 21.524], [7.819, 10.106, 21.527], [10.455, 6.486, 15.887], [1.454, 1.351, 21.806], [6.52, 4.823, 19.678], [1.456, 8.351, 21.809], [2.897, 8.352, 23.338], [2.897, 1.354, 23.332], [9.294, 3.102, 22.914], [1.456, 4.85, 21.807], [3.877, 7.797, 14.585], [8.796, 6.061, 18.576], [2.598, 9.338, 14.307], [6.707, 8.356, 21.815], [5.602, 3.274, 13.706], [2.593, 8.361, 17.917], [7.181, 5.202, 14.985], [5.29, 10.104, 21.333], [7.65, 5.063, 17.175], [5.183, 6.378, 19.25], [9.293, 10.104, 22.916], [8.15, 4.853, 23.343], [10.617, -0.151, 19.079], [10.591, 1.352, 23.285], [5.34, 4.853, 23.292], [2.568, 6.601, 21.525], [6.703, 1.355, 21.816], [7.934, 9.583, 14.355], [3.378, 7.227, 16.369], [4.042, 6.601, 22.917], [4.04, 3.101, 22.916], [10.52, 6.71, 19.287], [10.537, 6.6, 21.325], [5.34, 8.351, 23.288], [6.307, 3.549, 17.312], [2.897, 4.851, 23.338], [1.171, 5.031, 19.665], [3.928, 1.482, 15.501], [9.296, 6.602, 22.917], [8.15, 8.358, 23.342], [9.514, 8.624, 18.964], [5.421, 3.128, 19.087], [1.434, 1.329, 19.678], [5.289, 6.602, 21.332], [10.592, 4.85, 23.282], [5.289, 3.102, 21.333], [2.569, 3.103, 21.52], [10.592, 8.347, 23.285], [5.552, 8.627, 14.915], [3.894, 10.092, 17.689], [6.686, 9.749, 17.684], [4.614, 6.087, 13.853], [0.783, 9.887, 14.216], [4.02, 4.81, 18.786], [7.818, 6.605, 21.532], [2.631, 1.09, 16.921], [10.013, 2.312, 16.386], [4.063, 8.072, 19.196], [9.468, 4.369, 16.555], [0.833, 0.842, 15.504], [0.123, 8.073, 14.747], [0.79, 0.461, 12.468], [3.749, 2.254, 18.283], [4.292, 4.574, 15.972], [6.198, 6.518, 17.486], [7.938, 3.377, 14.206], [2.389, 3.332, 13.697], [1.458, 2.813, 17.083], [1.391, 9.946, 17.542], [5.924, 5.042, 12.596], [2.036, 3.306, 19.051], [3.923, 2.056, 13.537], [1.403, 8.315, 19.657], [0.972, 6.953, 17.464], [7.212, 7.437, 14.638], [7.793, 8.063, 18.049], [6.271, 0.472, 15.8], [8.502, 7.082, 16.212], [1.147, 5.304, 14.837], [0.401, 4.584, 12.441]]}, "run_times": ["melt and quench of 2 cells with the learned potential PET-MAD, 64 runs (163 atoms): 2,027 to 4,912 s each on 4 vCPUs (AMD EPYC, Intel Xeon).", "r²SCAN relaxation, 127 runs (163 atoms): 136 to 1,043 s each on 16 vCPUs (AMD EPYC, Intel Xeon).", "HSE06 single point, 4 runs (163 atoms): 420 to 833 s each on 16 vCPUs (AMD EPYC, Intel Xeon)."]}